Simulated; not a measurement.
{"formula": "CaY2S4", "space_group": "Pnma", "property": "point defect", "of": {"defect": "interstitial Y"}, "method": {"name": "HSE06 supercell at one k-point, with the atoms held where r²SCAN left them after a search in PBEsol, and corrected for its size", "program": "VASP 6.6.1, with our DFT code for the band gap and the permittivities, and pydefect 0.10.1 for the correction"}, "notes": ["Charges from +3 to +1 were calculated, in a supercell of 84 atoms whose images lie 11.7 Å apart. There, at one mean-value k-point, away from Γ, VASP relaxed nine defect structures with PBEsol, and then, with r²SCAN, the best at each charge that the defect held. A relaxation stops, often at its first step in the second functional, once it is predicted to gain under 4 meV more in the first or 8 meV in the second, and that gain is counted. One that runs out of steps may have up to 50 meV left. The size correction (after Kumagai and Oba) uses a static permittivity of 14.3 to 15.5 by axis.", "Each charge's spin was chosen at a k-point that splits degenerate levels, and in PBEsol unless another came close there, so a higher one may be the true one. Only its likeliest places were calculated, so a lower one may have been missed. Only the nearest neighbours are listed, so longer bonds may be left out.", "The remaining notes are on the crystal's structure and ground state.", "The gap in r²SCAN is typically 20 to 30% too narrow, by our tests."], "caution": "Some of these results are doubtful; see the notes after them.", "values": {"host_band_gap_eV": 2.47, "stable_charges": [3, 2, 1, 0], "further_charges_may_be_stable": true, "transition_levels": [{"charges": "+3/+2", "above_valence_band_eV": 2.04, "below_conduction_band_eV": 0.43}, {"charges": "+2/+1", "above_valence_band_eV": 2.22, "below_conduction_band_eV": 0.25}, {"charges": "+1/0", "above_valence_band_eV": null, "below_conduction_band_eV": null}]}, "structure": {"cell": {"a": 12.997, "b": 3.898, "c": 13.133}, "sites": [["Ca", "4c", 0.1298, 0.25, 0.0819], ["Y", "4c", 0.3541, 0.25, 0.2967], ["Y", "4c", 0.3917, 0.25, 0.9168], ["S", "4c", 0.0288, 0.25, 0.8824], ["S", "4c", 0.2442, 0.25, 0.4744], ["S", "4c", 0.2821, 0.25, 0.737], ["S", "4c", 0.4672, 0.25, 0.1173]], "relaxed_in": "r²SCAN", "starting_structure": "a calculated one from the Materials Project"}, "ground_state": {"method": "r²SCAN", "program": "our DFT code", "energy_above_hull_meV_per_atom": 0, "magnetic_order": "none"}, "notes_on_the_results": {"notes": ["VASP then ran HSE06 on four of the defect's structures and on the perfect cell, with the atoms held. Those are the states that were stable in r²SCAN or might become so, and the hybrid hasn't tested any other charge. The valence-band top is the perfect cell's highest level, moved by r²SCAN's step from its k-point to the true top, and the gap of 2.5 eV is HSE06's by our DFT code.", "As the Fermi level rises through the gap, the defect's charge goes from +3 to +2, then +1, then 0. (+3/+2) lies 2.04 eV above the valence-band top and 0.43 eV below the conduction-band bottom. (+2/+1) lies 2.22 eV above the valence-band top and 0.25 eV below the conduction-band bottom. (+1/0) isn't settled: at a charge of 0, a further electron may well be held like the one before it, but this method can't show by how much. It isn't known whether the defect can turn negative.", "Counting from the valence-band top, the study from r²SCAN's energies, in the same gap, has (+3/+2) at 1.83 eV; (+2/+1) unsettled at 2.29 eV; (+1/0) not settled. That study's energy at a charge of +2 isn't plain r²SCAN's, whose self-interaction tends to spread a carrier. The trapped electron's energy is taken from its orbital, as calculated in the same structure without that carrier. Not all of that study's levels are settled.", "At a charge of +3, it has 4 S at 2.49 to 2.53 Å. At a charge of +2, with one unpaired electron and 50% of the atoms' spin on two Y, it has 4 S at 2.50 to 2.53 Å. At a charge of +1, with two unpaired electrons and 34% of the atoms' spin on one Y, it has 4 S at 2.54 Å.", "With self-interaction taken out, the study in r²SCAN traps an electron 0.64 eV from the conduction-band bottom, at a charge of +2. Methods can differ by half an eV or more on such a carrier, even on one structure.", "The charge +2 is stable by only 0.09 eV, which is within this method's error, so it may not be stable at all. HSE06 often makes so wide a gap too narrow, by a few tenths of an eV or, in the widest, by over 2 eV, so levels may lie further from one edge or both than is given, and one just inside the true gap may be missed.", "The remaining notes are on the crystal's structure and ground state.", "Learned potentials relaxed some other structures of this formula and put them higher, and DFT didn't calculate them, so one may still be lower."], "on_the_method": {"known_error": "This sort of defect wasn't checked systematically, but donors' levels deeper than 0.1 eV were 0.3 eV from measured ones on average, and anion vacancies' 0.5 eV."}}, "run_times": {"this_property": ["Our DFT code, r²SCAN single point (28 atoms, 20 k-points): 20 s on 4 vCPUs (AMD EPYC).", "Our DFT code, HSE06 single point (28 atoms, 24 k-points): 3.9 min on 32 vCPUs (AMD EPYC).", "Our DFT code, r²SCAN single point with band energies (28 atoms, 32 k-points, bands at 4 k-points): 10 s on 16 vCPUs (AMD EPYC).", "Our DFT code, r²SCAN DFPT Γ-point phonons, permittivity and Born charges with their ground state (28 atoms, 24 k-points, further k-points of its own for the field's response): 3.6 min on 16 vCPUs (AMD EPYC).", "pydefect, finite-size charge corrections, 22 runs: 2 to 4 s each on 4 vCPUs, summing to 54 s.", "Its runs, timed or not, include those on the perfect crystal, and the semilocal search for the defect's structures."]}}